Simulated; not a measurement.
{"formula": "NiPS3", "space_group": "R-3", "property": "vacancy", "of": {"defect": "Ni vacancy", "charge": 0}, "method": {"name": "r²SCAN+rVV10 supercell, relaxed in a fixed cell", "program": "dft", "known_error": "In 25 pure metals the vacancy's energy was 0.3 eV from the measured one on average and up to 1.1 eV off, and five vacancies other than O's in compounds with a gap were 0.2 to 1.1 eV too low; no alloy or metallic compound was checked, and of magnetic compounds only two oxides, whose O vacancies were 0.3 and 0.9 eV too high."}, "notes": ["Only the neutral defect was calculated, though in a crystal with a gap a charged one may cost less.", "The remaining notes are on the crystal's structure and ground state.", "Without a U, the gap in r²SCAN+rVV10 of a compound with moments on an open d shell can be several times too narrow.", "r²SCAN+rVV10 can choose the wrong magnetic order, or give one to a crystal that really has none."], "structure": {"cell": {"a": 5.807, "c": 19.025}, "sites": [["Ni", "6c", 0, 0, 0.1666], ["P", "6c", 0, 0, 0.4431], ["S", "18f", 0.0001, 0.3424, 0.4198]], "relaxed_in": "r²SCAN+rVV10", "starting_structure": "a calculated one from the Open Quantum Materials Database"}, "values": {"formation_energy_with_its_atom_put_in_its_element_eV": null, "element_as": null, "change_of_net_moment_muB": null}, "ground_state": {"method": "r²SCAN+rVV10", "program": "dft", "energy_above_hull_meV_per_atom": 0, "magnetic_order": "antiferromagnetic"}, "notes_on_the_results": {"notes": ["Its energy isn't settled. It changes the moments of atoms over 5.2 Å away by up to 0.5 μB, so the supercell has left the crystal's magnetic state. In a supercell of 60 atoms that repeats every 10.9 Å, the calculation gave 2.59 eV for the vacancy, against ferromagnetic fcc Ni (space group Fm-3m). A lone vacancy's energy in this crystal may be very different, so nothing here counts as a value. A learned potential (PET-OMat) gave DFT its first guess. Four further starting structures for DFT had a new bond between two of the vacancy's anions. Those gave no clearly lower form."]}, "run_times": {"this_property": ["The learned potential PET-OMat, relaxations of a supercell with a vacancy (59 atoms, 1 defect position): 35 s on 16 vCPUs (AMD EPYC).", "r²SCAN+rVV10 relaxation in a fixed cell, 6 runs (8 k-points, spin-polarised): from 53 s (60 atoms, 5 steps) to 94 s (59 atoms, 10 steps) on 16 vCPUs (AMD EPYC), summing to 7.3 min.", "r²SCAN+rVV10 single point, 9 runs (spin-polarised): from 10 s (20 atoms, 24 k-points) to 63 s (59 atoms, 18 k-points) on 16 vCPUs (AMD EPYC), summing to 5.0 min.", "Together these used 3.4 vCPU-hours.", "Its runs, timed or not, include those on the perfect crystal, but not any shared ones behind its element's energy."]}}